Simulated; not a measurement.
{"material": "amorphous In₉₃W₇ oxide", "family": "amorphous oxide semiconductors", "design": {"base": "In", "second": "W", "second_percent": 7, "third": null, "third_percent": 0, "fourth": null, "fourth_percent": 0}, "nominal_atomic_percent": {"In": 35.7, "O": 61.61, "W": 2.69}, "method": "One cell of this glass, which learned potentials quenched from the melt and DFT then relaxed. One cell's values scatter about the glass's. Springs kept the hot anions from pairing. So fast a quench leaves more disorder than a real glass has, and the composition may really crystallise or unmix. VASP then calculated the cells in r²SCAN+rVV10 at one k-point, without spin. A cell counts as relaxed if no force is over 0.15 eV/Å. A learned potential proposes how the ions follow a strain or a field, and directions in which it slides are pinned. That can leave one cell's modulus a fifth too high. The moduli are Voigt's averages, an upper bound. Neighbours are counted within 1.32 times the cation's usual distance to its three nearest anions, and their means are over the cations. The mean bond length averages each kind of bond's median. The formation energy is from the elements' crystals and molecules, whose runs had their own cutoff and k-meshes, with no correction. The electrons' responses are plain r²SCAN's. ε∞ is from our DFT code, by perturbation theory on a 3×3×3 mesh, with the cells as VASP had relaxed them. The ions' part of κ is VASP's, with Born charges from a finite field at one k-point. The spectrum is VASP's, of independent electrons on a 3×3×3 mesh, with the empty bands raised by HSE06's shift. Tauc's line is fitted where α is 30,000 to 200,000 per cm, and no gap is given where it ends well below the cells' lowest transitions. The index is at 633 nm, from our DFT code's ε∞, with that spectrum's dispersion.", "check_against_measurements": {"summary": "Against measurements on dense films and bulk glasses of oxides and oxynitrides, this method's mean error, and its root-mean-square error in a change, were: density 1% low and 5% (45 cases); Young's modulus 18% low and 21% (29 cases); index 1% high and 3% (34 cases); dielectric constant κ 3% low and 37% (76 cases); Tauc gap 13% low and 23% (31 cases, and 1 with no value). Over amorphous materials of all sorts, they were 1% high and 2% for 50 bond lengths, and 1% high and 13% for 53 coordination numbers. No formation energy or thermal conductivity was compared. Those cases had ε∞ from VASP's finite field at one k-point, so the index and κ with our DFT code's ε∞ haven't been compared with measurements.", "properties": {"density": {"bar": "met", "least_change_taken_as_resolved": "12%"}, "Young's modulus": {"bar": "missed, with an error in a change of 21% (23% among films), against a bar of 11% and 64% for predicting no change", "least_change_taken_as_resolved": "26%"}, "refractive index": {"bar": "missed, with an error in a change of 4.1% among films, against a bar of 3.5% and 19% for predicting no change", "least_change_taken_as_resolved": "7%"}, "dielectric constant κ": {"bar": "missed, with an error in a change of 37% (45% among films), against a bar of 15% and 90% for predicting no change", "least_change_taken_as_resolved": "57%"}, "mean bond length": {"bar": "missed, with an error in a change of 2.7% among films, against a bar of 2% and 22% for predicting no change", "least_change_taken_as_resolved": "4%"}, "mean coordination number": {"bar": "missed, with an error in a change of 13% (15% among films), against a bar of 10% and 69% for predicting no change", "least_change_taken_as_resolved": "17%"}}}, "atoms_in_the_cell": {"In": 36, "O": 60, "W": 2}, "density_g_per_cm3": 6.993, "youngs_modulus_gpa": 112.952, "mean_coordination": 5.632, "mean_bond_length_angstrom": 2.147, "formation_energy_ev_per_atom": -1.836, "static_dielectric_constant": 16.69, "refractive_index": 2.185, "bulk_modulus_gpa": 107.832, "shear_modulus_gpa": 42.61, "electronic_dielectric_constant": 4.496, "hse06_gap_between_levels_at_gamma_ev": 2.449, "failures": [], "structure_from_the_learned_potential": {"cubic_cell_side_angstrom": 10.94, "positions_angstrom": {"In": [[4.096, 7.343, 6.315], [6.55, 8.722, 8.281], [4.827, 4.782, 4.255], [7.45, 3.717, 9.646], [5.845, 2.301, 7.165], [8.744, 6.909, 9.985], [1.19, 1.472, 9.475], [7.038, 7.466, 3.836], [10.891, 2.285, 4.469], [6.468, 5.483, 7.117], [9.124, 10.394, 3.975], [1.264, 8.571, 4.933], [10.287, 4.611, 0.694], [6.95, 4.935, 1.748], [4.032, 3.273, 9.742], [2.019, 4.02, 6.78], [1.774, 5.615, 3.61], [6.17, 10.349, 4.995], [5.187, 6.649, 10.249], [10.305, 8.046, 2.089], [9.001, 0.961, 7.31], [6.226, 0.73, 9.931], [0.928, 10.836, 1.938], [9.812, 5.197, 4.232], [3.572, 9.669, 10.787], [1.895, 3.115, 1.691], [5.051, 1.925, 1.639], [2.077, 6.179, 10.894], [9.353, 9.929, 9.932], [9.199, 8.219, 6.884], [3.876, 10.501, 7.667], [7.277, 2.372, 4.33], [6.732, 9.51, 1.338], [3.856, 7.997, 2.543], [1.238, 8.668, 8.449], [9.331, 1.531, 0.975]], "O": [[9.542, 5.927, 6.255], [5.38, 9.237, 6.55], [6.148, 3.348, 2.789], [4.39, 1.366, 3.515], [2.555, 7.881, 9.885], [5.299, 0.016, 0.79], [5.904, 6.509, 5.408], [0.106, 9.528, 3.459], [3.296, 2.172, 0.511], [5.127, 9.854, 9.286], [3.897, 5.162, 10.661], [4.383, 0.78, 5.969], [2.569, 10.268, 4.604], [9.062, 3.307, 4.489], [5.196, 6.97, 8.208], [2.944, 7.391, 4.432], [0.176, 4.159, 2.573], [7.238, 0.43, 3.446], [4.645, 1.404, 8.609], [3.549, 5.218, 6.048], [7.534, 1.819, 8.654], [2.718, 9.772, 1.712], [0.742, 4.299, 5.097], [10.608, 9.673, 0.689], [10.214, 8.174, 9.015], [10.015, 0.66, 5.522], [8.276, 9.941, 7.962], [2.18, 6.837, 1.897], [10.127, 6.644, 0.609], [0.712, 5.452, 7.897], [9.568, 4.924, 9.482], [1.247, 4.319, 0.008], [1.696, 1.532, 3.238], [2.265, 10.572, 9.191], [8.558, 3.456, 0.683], [2.744, 8.789, 6.982], [5.942, 2.727, 10.831], [10.305, 0.651, 8.974], [0.07, 6.904, 3.847], [4.968, 8.174, 0.688], [0.507, 1.63, 0.544], [8.32, 8.779, 2.499], [0.149, 8.831, 6.587], [10.425, 3.063, 7.264], [6.038, 3.657, 5.566], [7.837, 7.049, 7.988], [5.597, 9.011, 3.35], [8.075, 4.28, 7.636], [8.054, 8.892, 5.192], [7.152, 1.073, 6.06], [10.035, 1.021, 2.799], [2.05, 2.041, 5.777], [2.294, 2.95, 8.553], [5.57, 4.052, 8.419], [5.477, 6.191, 2.738], [7.992, 0.208, 0.183], [3.142, 4.119, 3.164], [7.036, 5.641, 10.697], [8.272, 5.927, 3.033], [7.55, 8.592, 10.397]], "W": [[9.988, 4.74, 7.624], [3.03, 1.015, 4.631]]}}, "structure_relaxed_by_dft": {"cubic_cell_side_angstrom": 10.905, "positions_angstrom": {"In": [[4.1, 7.337, 6.271], [6.522, 8.692, 8.249], [4.829, 4.76, 4.224], [7.432, 3.709, 9.617], [5.815, 2.286, 7.136], [8.72, 6.878, 9.962], [1.18, 1.487, 9.447], [7.026, 7.441, 3.797], [10.871, 2.3, 4.465], [6.448, 5.461, 7.083], [9.111, 10.367, 3.968], [1.255, 8.538, 4.914], [10.243, 4.573, 0.714], [6.915, 4.902, 1.72], [4.028, 3.266, 9.719], [2.021, 4.026, 6.774], [1.793, 5.583, 3.619], [6.148, 10.321, 4.949], [5.141, 6.63, 10.209], [10.286, 8.011, 2.079], [8.971, 0.959, 7.287], [6.207, 0.726, 9.904], [0.926, 10.809, 1.921], [9.778, 5.203, 4.228], [3.558, 9.657, 10.756], [1.889, 3.103, 1.668], [5.018, 1.921, 1.649], [2.019, 6.155, 10.844], [9.323, 9.899, 9.9], [9.169, 8.175, 6.855], [3.845, 10.475, 7.639], [7.267, 2.366, 4.307], [6.712, 9.492, 1.336], [3.845, 7.957, 2.519], [1.23, 8.64, 8.426], [9.272, 1.524, 1.004]], "O": [[9.526, 5.937, 6.238], [5.355, 9.224, 6.514], [6.116, 3.342, 2.798], [4.431, 1.297, 3.522], [2.546, 7.856, 9.86], [5.268, 0.023, 0.79], [5.906, 6.49, 5.367], [0.114, 9.507, 3.442], [3.271, 2.124, 0.49], [5.103, 9.822, 9.248], [3.858, 5.14, 10.646], [4.357, 0.835, 5.983], [2.561, 10.233, 4.623], [9.036, 3.313, 4.505], [5.163, 6.945, 8.162], [2.946, 7.373, 4.409], [0.182, 4.126, 2.591], [7.238, 0.435, 3.389], [4.626, 1.405, 8.606], [3.537, 5.212, 5.999], [7.51, 1.818, 8.626], [2.7, 9.727, 1.716], [0.742, 4.316, 5.107], [10.574, 9.639, 0.684], [10.182, 8.134, 8.993], [9.993, 0.671, 5.511], [8.245, 9.91, 7.935], [2.175, 6.778, 1.891], [10.14, 6.608, 0.597], [0.712, 5.449, 7.92], [9.524, 4.872, 9.465], [1.224, 4.279, 10.894], [1.726, 1.525, 3.216], [2.238, 10.544, 9.163], [8.498, 3.45, 0.72], [2.734, 8.752, 6.967], [5.928, 2.736, 10.822], [10.271, 0.651, 8.944], [0.08, 6.89, 3.836], [4.95, 8.16, 0.68], [0.476, 1.641, 0.543], [8.305, 8.739, 2.479], [0.147, 8.807, 6.568], [10.42, 3.036, 7.265], [6.03, 3.651, 5.555], [7.803, 7.009, 7.97], [5.582, 8.986, 3.329], [8.069, 4.257, 7.586], [8.024, 8.87, 5.17], [7.127, 1.058, 6.024], [10.016, 1.041, 2.815], [2.017, 2.053, 5.751], [2.297, 2.954, 8.529], [5.56, 4.046, 8.399], [5.455, 6.172, 2.701], [7.956, 0.202, 0.189], [3.152, 4.064, 3.148], [7.007, 5.632, 10.648], [8.251, 5.892, 2.994], [7.526, 8.562, 10.369]], "W": [[9.958, 4.72, 7.603], [3.02, 1.021, 4.617]]}}, "run_times": ["melt and quench on the learned potential PET-MAD-S 1.6, 2 runs (102 atoms): 2,312 to 2,861 s each on 16 vCPUs (AMD EPYC, Intel Xeon).", "r²SCAN response to a field in our DFT code, 4 runs (98 to 102 atoms): 31 to 38 s each on one H100."]}